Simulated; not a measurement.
{"formula": "LaFeSn2", "space_group": "P-1", "property": "orbital make-up of the electronic states", "method": {"name": "r²SCAN, with Löwdin's projections of the states", "program": "our DFT code", "known_error": "In our tests on 61 crystals, our DFT code and VASP agreed within 0.05 eV on a centre and 1 point on a share nine times in ten, but another choice of orbitals often changes a share by 10 to 60% of itself, and typically moves a centre by 0.1 eV, or by 0.3 for an early metal's d and 0.7 for a metal's p."}, "notes": ["Our DFT code projects the states on free atoms' orbitals, made orthogonal by Löwdin's method, and our own script averages over energy, so counts and shares are approximate.", "A shell's centre is the mean energy of the middle 80% of its filled states, over all its element's atoms, and its marks are the means around their 10% and 90% points. Its count includes its share of the bonds, so a formally empty shell has one too.", "Energies are from the Fermi level, and states are counted down to −12 eV, or −17 for La 5d, Sn 5s and Sn 5p. A shell may have gaps between its marks, so its centre is a mean and needn't be a level. Weight in a distant band can pull a mark far out, and the centre too.", "Densities of states are of both spins, and are converged to about 5%, except beside narrow peaks and in dips. Those at the Fermi level are averaged over about 0.1 eV, so beside a steep edge they take in its tail.", "The rest of the states lies in shells that aren't named, such as most elements' outer s, or in no orbital, as between the atoms. Most metals' empty p shells aren't projected on, so their neighbours' counts and shares take in part of that weight.", "The d shell of La is wide enough to take in part of the neighbours' states, so its weight in the filled states and at the Fermi level can be too high.", "The f shell of La is empty in the free atom, so its count is mixed in from other states, and its weight in the filled states and at the Fermi level depends much on the projection.", "These states are calculated without spin–orbit coupling, which would split Sn 5p.", "The remaining notes are on the crystal's structure and ground state.", "r²SCAN puts the magnetic metals Cr, Fe and Co too low in energy beside many of their compounds, so one that has been made can seem unstable, most of all where that element is among its competing phases.", "r²SCAN can give a metal moments that are too large, or that the real one lacks, and can choose the wrong order."], "structure": {"cell": {"a": 4.625, "b": 4.692, "c": 9.514, "alpha": 104.22, "beta": 90, "gamma": 90.5}, "sites": [["La", "2i", 0.2484, 0.3571, 0.2819], ["Fe", "2i", 0.2283, 0.1364, 0.8652], ["Sn", "2i", 0.249, 0.0856, 0.5928], ["Sn", "2i", 0.2614, 0.7241, 0.0018]], "relaxed_in": "r²SCAN", "starting_structure": "a guess, made by putting other elements into a structure that a learned potential had relaxed, and scaling its cell"}, "values": {"filled_shells": {"La 5d": {"electrons_per_atom": 2.2, "centre_eV": -2.18, "lower_mark_eV": -6.9, "upper_mark_eV": -0.5}, "La 4f": {"electrons_per_atom": 0.2, "centre_eV": -1.42, "lower_mark_eV": -4.5, "upper_mark_eV": -0.2}, "Fe 3d": {"electrons_per_atom": 6.8, "centre_eV": -2.44, "lower_mark_eV": -3.8, "upper_mark_eV": -0.6}, "Sn 5s": {"electrons_per_atom": 1.4, "centre_eV": -7.76, "lower_mark_eV": -9.6, "upper_mark_eV": -3.9}, "Sn 5p": {"electrons_per_atom": 2.9, "centre_eV": -2.78, "lower_mark_eV": -6.1, "upper_mark_eV": -1.0}}, "states_at_the_fermi_level_per_eV_per_atom": 0.38, "mean_states_per_eV_per_atom_in_ranges_from_the_fermi_level": {"−1.5 to 0 eV": 0.72, "−0.3 to 0 eV": 0.38, "0 to 0.3 eV": 0.46, "0 to 1.5 eV": 0.69}, "shares_at_the_fermi_level_percent": {"Fe 3d": 42, "La 5d": 21, "Sn 5p": 21, "La 4f": 6, "Sn 5s": 4, "the rest": 6}, "states_at_the_fermi_level_per_eV_per_atom_of_its_element": {"La 5d": 0.32, "La 4f": 0.084, "Fe 3d": 0.64, "Sn 5s": 0.027, "Sn 5p": 0.16}}, "ground_state": {"method": "r²SCAN", "program": "our DFT code", "energy_above_hull_meV_per_atom": 134, "magnetic_order": "antiferromagnetic"}, "notes_on_the_results": {"notes": ["Within 1.5 eV of the Fermi level the density of states, per eV and atom and averaged over about 0.1 eV, is highest (1.15) at the upper end of that range. Within 1.5 eV of the Fermi level it is lowest (0.35) at −0.10 eV.", "The remaining notes are on the crystal's structure and ground state.", "The crystal's relaxation began in space group P2_1/m with 8 atoms in the primitive cell, and didn't keep that symmetry."]}, "run_times": {"this_property": ["Our DFT code, r²SCAN single point with density of states (16 atoms, 144 k-points, 700-point k-mesh for the density of states, spin-polarised): 6.9 min on 16 vCPUs (Intel Xeon)."]}}